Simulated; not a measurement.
{"formula": "Ni6SnTe2", "space_group": "I4mm", "property": "relaxed structure and formation energy", "method": {"name": "r²SCAN", "program": "dft", "known_error": "On magnetic metals in our tests, it missed measured formation enthalpies by 0.08 eV per atom and volumes by 2% on average. Its competing phases and elements may have used any of our builds. Put on one zero, their energies agreed within 0.13 meV per atom in nine of ten, but about one magnetic run in fifty ended in another state."}, "notes": ["A learned potential took the relaxation's first steps, and DFT finished it. No distortion of lower symmetry was looked for, except any that an order of spins or orbitals brings, so the crystal may be unstable against one.", "The values with spin–orbit coupling rest on a further run, with no atom moved and the spins started along c. All the others leave it out.", "The hull is built from a list of measured and predicted phases of these elements, in the same method. Most of those were relaxed by a learned potential and then loosely by DFT, which in a few left the potential's cell as it was.", "In our tests the cohesive energies of 22 transition metals missed by 0.4 eV per atom on average, and a compound carries its elements' errors in proportion.", "The states at the Fermi level are averaged over about 0.1 eV.", "A label such as Ni1 counts that element's sites, in the structure's order.", "The formation energy is relative to ferromagnetic fcc Ni, grey Sn and trigonal Te.", "Our list of phases has no other structure of this formula, so none was compared.", "The relaxed crystal is itself among the listed phases, one from the Materials Project."], "caution": "Some of these results are doubtful; see the notes after them.", "structure": {"cell": {"a": 3.77, "c": 19.149}, "sites": [["Ni", "2a", 0, 0, 0], ["Ni", "2a", 0, 0, 0.307], ["Ni", "4b", 0, 0.5, 0.0929], ["Ni", "4b", 0, 0.5, 0.4053], ["Sn", "2a", 0, 0, 0.4984], ["Te", "2a", 0, 0, 0.1763], ["Te", "2a", 0, 0, 0.8161]], "relaxed_in": "r²SCAN", "before_relaxation": {"source": "a calculated one from the Materials Project", "space_group": "I4mm", "cell": {"a": 3.795, "c": 19.363}, "sites": [["Ni", "2a", 0, 0, 0], ["Ni", "2a", 0, 0, 0.3078], ["Ni", "4b", 0, 0.5, 0.0943], ["Ni", "4b", 0, 0.5, 0.4055], ["Sn", "2a", 0, 0, 0.4993], ["Te", "2a", 0, 0, 0.1781], ["Te", "2a", 0, 0, 0.8152]]}}, "values": {"formation_energy_eV_per_atom": -0.144, "energy_above_hull_meV_per_atom": 38, "cohesive_energy_eV_per_atom": 4.11, "band_gap_eV": 0.0, "states_at_fermi_level_per_eV_per_atom": 0.56, "unenhanced_sommerfeld_coefficient_mJ_per_K2_per_mol_of_atoms": 1.31, "density_g_per_cm3": 8.86, "volume_Å3_per_atom": 15.12, "magnetic_order": "ferromagnetic", "kind_of_order_is_decided_in_this_method": false, "net_moment_μB_per_formula_unit": 0.21, "formation_energy_with_spin_orbit_eV_per_atom": -0.139, "band_gap_with_spin_orbit_eV": 0.0, "dimensions_of_bonding": 3, "is_polar": true, "nearest_neighbours_Å": {"Ni–Te": 2.47, "Ni–Ni": 2.59, "Ni–Sn": 2.59}, "neighbours": {"Ni1": "8 Ni (4 at 2.59 and 4 at 2.62 Å) and 4 Sn at 2.67 Å [cuboctahedron]", "Ni2": "5 Te (1 at 2.50 and 4 at 2.67 Å) and 4 Ni at 2.66 Å", "Ni3": "2 Te at 2.47 Å, 6 Ni (2 at 2.59 and 4 at 2.67 Å) and 2 Sn at 2.61 Å", "Ni4": "2 Te at 2.54 Å, 2 Sn at 2.59 Å and 8 Ni (2 at 2.62, 2 at 2.66 and 4 at 2.67 Å)", "Sn": "12 Ni (4 at 2.59, 4 at 2.61 and 4 at 2.67 Å) [cuboctahedron]", "Te1": "5 Ni (4 at 2.47 and 1 at 2.50 Å)", "Te2": "8 Ni (4 at 2.54 and 4 at 2.67 Å)"}, "shortest_distances_of_other_pairs_Å": {"Sn–Sn": 3.77}, "lowest_mixture_of_other_formulas": [{"formula": "Ni5SnTe2", "space_group": "I4/mmm", "share_of_atoms": 0.889, "formation_energy_eV_per_atom": -0.205, "structure_is_from": "Alexandria"}, {"formula": "Ni", "share_of_atoms": 0.111}], "energy_above_that_mixture_meV_per_atom": 38}, "notes_on_the_results": {"notes": ["Through its 5 Te, Ni2 shares edges with 8 Ni, and corners with 16 Ni (Ni–Te–Ni 125 to 173°). Through its 2 Te, Ni3 shares corners with 8 Ni (Ni–Te–Ni 65 to 130°). Through its 2 Te, Ni4 shares edges with 2 Ni, and corners with 10 Ni (Ni–Te–Ni 63 to 125°). That count leaves out Sn.", "The magnetic order is undecided, since the lowest states are too close to rank with confidence. DFT often gives a metal weak moments that the real one lacks, so this one's may not be real.", "Its states at the Fermi level have no value with spin–orbit coupling, since the ground state and the further runs with it and without it don't all have the same net moment, which may or may not be the coupling's doing."]}, "run_times": {"relaxation_and_ground_state": ["r²SCAN single point, 10 runs: from 10 s (9 atoms, 72 k-points, spin-polarised) to 2.5 min (18 atoms, 196 k-points, spin-polarised, light settings) on 4 vCPUs, summing to 9.0 min.", "r²SCAN single point, 6 runs (spin-polarised): from 23 s (18 atoms, 162 k-points, light settings) to 49 s (36 atoms, 98 k-points, light settings) on 16 vCPUs (AMD EPYC), summing to 3.6 min.", "r²SCAN relaxation (9 atoms, 288 k-points, spin-polarised, 5 steps): 77 s on 4 vCPUs (Intel Xeon Platinum 8175M).", "r²SCAN single point with band energies (9 atoms, 784 k-points, bands at 157 k-points, spin-polarised): 91 s on 4 vCPUs (AMD EPYC 9R45).", "r²SCAN single point with density of states (9 atoms, 144 k-points, 1,152-point k-mesh for the density of states, spin-polarised): 27 s on 4 vCPUs (AMD EPYC 9R45).", "r²SCAN+SOC single point with density of states (9 atoms, 144 k-points, 1,152-point k-mesh for the density of states): 2.2 min on 4 vCPUs (Intel Xeon 6975P-C).", "Together these used 1.9 vCPU-hours."]}}